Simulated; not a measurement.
{"material": "amorphous In₁₇Te₈₃", "family": "selector and phase-change alloys", "design": {"base": "Te", "second": "In", "second_percent": 17, "third": null, "third_percent": 0, "fourth": null, "fourth_percent": 0}, "nominal_atomic_percent": {"In": 17.0, "Te": 83.0}, "method": "One cell of this glass, which learned potentials quenched from the melt and DFT then relaxed. One cell's values scatter about the glass's. The melts were cooled under a load, which was chosen to bring six trial glasses near their measured densities. So fast a quench leaves more disorder than a real glass has, and the composition may really crystallise or unmix. VASP then calculated the cells in r²SCAN+rVV10 at one k-point, without spin. A cell counts as relaxed if no force is over 0.15 eV/Å. A learned potential proposes how the ions follow a strain or a field, and directions in which it slides are pinned. That can leave one cell's modulus a fifth too high. The moduli are Voigt's averages, an upper bound. Neighbours are counted within 0.4 Å of the sum of their covalent radii but not across four-membered rings, and their means are over the atoms. The mean bond length averages each kind of bond's median. The formation energy is from the elements' crystals and molecules, whose runs had their own cutoff and k-meshes, with no correction. The electrons' responses are plain r²SCAN's. The spectrum is of independent electrons on a finer mesh, with the empty bands raised by HSE06's shift. Tauc's line is fitted where α is 100,000 to 400,000 per cm. The index is at 1550 nm, from that spectrum alone. The index leaves out the defects' absorption, below the Tauc gap or under 0.25 eV in r²SCAN. A nearly gapless cell's index can be a fifth from the others'.", "check_against_measurements": {"summary": "Against measurements on chalcogenide films and glasses, this method's mean error, and its root-mean-square error in a change, were: density 3% low and 4% (32 cases, and 1 with no value); Young's modulus 14% low and 20% (32 cases); index 7% high and 11% (18 cases); dielectric constant κ 4% high and 24% (8 cases, and 2 with no value); Tauc gap 22% low and 29% (27 cases). Over amorphous materials of all sorts, they were 1% high and 2% for 50 bond lengths, and 1% high and 13% for 53 coordination numbers. Between like materials the Tauc gap did no better than predicting no change. There were too few cases to judge dielectric constant κ. No formation energy or thermal conductivity was compared.", "properties": {"density": {"bar": "met", "least_change_taken_as_resolved": "10%"}, "Young's modulus": {"bar": "missed, with an error in a change of 20%, against a bar of 13% and 44% for predicting no change", "least_change_taken_as_resolved": "22%"}, "refractive index": {"bar": "missed, with an error in a change of 11%, against a bar of 3.5% and 22% for predicting no change", "least_change_taken_as_resolved": "13%"}, "mean bond length": {"bar": "missed, with an error in a change of 2.7% among films, against a bar of 2% and 22% for predicting no change", "least_change_taken_as_resolved": "4%"}, "mean coordination number": {"bar": "missed, with an error in a change of 13% (15% among films), against a bar of 10% and 69% for predicting no change", "least_change_taken_as_resolved": "17%"}}, "failed": {"Tauc gap, between like materials": "an error in a change of 29%, against a bar of 9% and 24% for predicting no change"}}, "atoms_in_the_cell": {"In": 18, "Te": 85}, "density_g_per_cm3": 5.758, "youngs_modulus_gpa": 22.099, "mean_coordination": 2.874, "mean_bond_length_angstrom": 2.874, "formation_energy_ev_per_atom": -0.081, "bulk_modulus_gpa": 17.839, "shear_modulus_gpa": 8.542, "failures": [], "structure_from_the_learned_potential": {"cubic_cell_side_angstrom": 15.253, "positions_angstrom": {"In": [[14.567, 3.679, 13.114], [10.583, 8.859, 13.575], [6.099, 15.124, 2.633], [11.001, 5.897, 5.404], [5.523, 7.332, 2.473], [12.906, 9.776, 5.957], [11.245, 5.135, 13.059], [13.382, 9.511, 10.063], [9.768, 14.729, 2.3], [12.774, 13.891, 4.764], [8.359, 6.348, 0.487], [5.652, 9.194, 14.571], [15.12, 1.647, 9.663], [15.227, 13.926, 12.628], [7.072, 1.908, 6.638], [7.179, 14.068, 14.355], [3.282, 2.874, 6.956], [14.69, 12.909, 8.413]], "Te": [[10.151, 11.208, 14.953], [1.121, 9.354, 7.546], [8.358, 5.378, 4.555], [0.383, 5.309, 15.145], [3.475, 7.634, 0.398], [3.075, 8.231, 11.628], [10.605, 6.874, 8.022], [8.173, 11.69, 12.801], [13.325, 7.553, 7.986], [14.531, 7.951, 12.403], [7.247, 9.411, 8.969], [3.981, 5.719, 7.62], [5.223, 1.044, 0.169], [9.731, 0.137, 14.613], [12.362, 7.868, 3.943], [10.631, 9.48, 10.801], [12.494, 0.462, 2.588], [8.165, 2.346, 0.072], [0.475, 3.4, 7.267], [13.887, 11.627, 13.523], [12.429, 3.506, 4.928], [7.446, 2.902, 12.589], [2.685, 5.469, 11.931], [5.814, 8.316, 11.925], [1.258, 5.81, 8.461], [10.852, 5.929, 1.606], [0.719, 2.612, 3.199], [7.587, 8.941, 1.353], [12.477, 3.109, 9.4], [13.354, 5.319, 11.07], [0.817, 7.207, 5.281], [2.284, 3.684, 0.986], [13.55, 14.578, 10.515], [14.108, 4.672, 3.073], [1.965, 14.916, 2.748], [6.255, 4.751, 1.51], [4.792, 8.361, 4.922], [4.899, 11.938, 14.713], [1.446, 12.004, 6.334], [0.431, 8.414, 2.821], [2.728, 10.044, 2.502], [1.503, 2.377, 11.893], [0.618, 10.835, 10.101], [2.778, 14.857, 0.064], [3.596, 11.811, 12.234], [2.656, 14.558, 12.046], [12.741, 7.385, 14.614], [14.171, 0.164, 6.711], [5.946, 12.631, 10.538], [7.972, 13.298, 8.419], [2.199, 14.943, 8.894], [6.465, 0.194, 11.806], [10.378, 10.745, 4.14], [3.07, 5.653, 4.71], [10.201, 12.271, 10.947], [8.982, 0.197, 10.07], [6.102, 14.55, 6.823], [7.63, 3.819, 8.644], [11.7, 3.575, 0.08], [4.069, 1.982, 9.488], [12.198, 11.615, 7.964], [14.375, 11.645, 4.207], [11.218, 0.516, 8.156], [3.856, 12.133, 8.454], [13.298, 13.704, 0.706], [1.705, 15.126, 6.006], [1.15, 11.804, 1.091], [10.16, 2.871, 11.333], [12.621, 1.599, 13.219], [9.831, 1.444, 5.881], [4.471, 5.184, 14.317], [6.387, 10.715, 4.931], [7.597, 12.851, 1.764], [5.023, 4.708, 10.31], [4.603, 9.427, 8.315], [5.022, 2.716, 4.823], [9.983, 13.404, 5.017], [8.803, 6.64, 12.953], [8.406, 9.484, 6.317], [4.139, 13.68, 3.995], [12.263, 11.111, 2.017], [14.847, 0.578, 14.714], [0.751, 9.957, 14.197], [7.343, 6.073, 7.0], [8.207, 1.692, 3.158]]}}, "structure_relaxed_by_dft": {"cubic_cell_side_angstrom": 15.5, "positions_angstrom": {"In": [[14.987, 3.682, 13.397], [10.77, 9.013, 13.738], [6.143, 0.009, 2.698], [11.269, 6.139, 5.549], [5.555, 7.226, 2.293], [13.565, 9.792, 6.259], [11.781, 5.3, 13.321], [13.596, 9.82, 10.15], [9.803, 15.109, 2.509], [12.942, 14.387, 4.844], [8.605, 6.432, 0.504], [5.649, 9.127, 14.656], [15.371, 1.594, 10.114], [15.442, 13.502, 12.559], [7.39, 2.061, 6.113], [7.059, 14.682, 14.753], [3.137, 2.746, 7.13], [15.004, 13.189, 8.618]], "Te": [[10.075, 11.352, 15.088], [0.887, 9.592, 7.038], [8.692, 5.614, 4.538], [0.365, 5.355, 15.468], [3.52, 7.55, 0.203], [3.28, 7.97, 11.533], [10.694, 7.129, 8.138], [8.324, 12.047, 12.932], [13.487, 7.582, 8.33], [14.781, 8.268, 12.59], [7.031, 9.474, 8.826], [3.881, 5.676, 7.621], [4.996, 0.929, 0.3], [9.756, 0.182, 14.905], [12.586, 8.197, 4.121], [10.807, 9.69, 10.969], [12.571, 0.566, 2.56], [9.154, 2.85, 14.561], [0.397, 3.59, 7.799], [13.928, 11.715, 14.169], [12.68, 3.697, 5.185], [6.722, 2.768, 12.934], [2.971, 5.25, 12.09], [5.954, 8.328, 11.98], [1.437, 5.948, 8.857], [11.144, 6.144, 1.629], [0.564, 2.703, 3.274], [7.564, 8.999, 1.265], [12.775, 3.23, 9.77], [13.964, 5.381, 11.288], [0.587, 7.057, 5.12], [2.182, 3.706, 1.149], [13.693, 14.781, 10.771], [14.521, 5.037, 3.492], [2.025, 15.241, 2.892], [6.535, 4.733, 1.428], [4.698, 8.181, 4.755], [5.107, 11.983, 14.539], [1.413, 12.237, 6.391], [0.344, 8.682, 2.885], [2.856, 10.009, 2.69], [1.553, 2.094, 12.377], [0.525, 11.255, 10.549], [3.24, 13.972, 0.724], [3.753, 11.826, 12.085], [2.645, 14.455, 12.257], [13.042, 7.639, 14.764], [14.315, 0.287, 6.965], [6.038, 12.775, 10.416], [8.159, 13.793, 8.525], [2.085, 15.134, 9.158], [6.405, 0.143, 12.015], [10.331, 11.128, 4.269], [3.048, 5.423, 4.707], [10.395, 12.46, 11.108], [8.998, 0.299, 10.34], [6.23, 15.049, 6.881], [7.759, 3.891, 8.395], [12.007, 3.723, 0.244], [4.177, 2.015, 9.64], [12.552, 11.763, 8.024], [14.407, 12.06, 4.228], [11.388, 0.53, 8.539], [3.948, 12.464, 8.38], [13.575, 14.011, 0.73], [1.618, 0.177, 6.351], [1.244, 11.872, 1.325], [10.827, 2.884, 11.861], [13.061, 1.574, 13.628], [10.354, 1.591, 6.18], [4.652, 5.151, 14.484], [6.083, 10.679, 4.79], [7.635, 13.216, 1.766], [5.335, 4.542, 10.138], [4.424, 9.656, 8.24], [4.806, 2.984, 4.856], [10.137, 13.779, 5.172], [9.154, 6.621, 13.206], [8.187, 9.628, 6.175], [4.23, 14.468, 4.483], [12.279, 11.54, 2.303], [15.35, 0.251, 14.849], [0.69, 10.12, 14.563], [7.645, 6.348, 6.972], [8.213, 1.875, 3.234]]}}, "run_times": ["melt and quench on a learned NEP in LAMMPS, and an anneal on PET-MAD-S 1.6, 6 runs (97 to 104 atoms): 1,021 to 1,131 s each on 4 vCPUs (AMD EPYC).", "r²SCAN+rVV10 relaxation in VASP, 6 runs (97 to 104 atoms): 776 to 3,898 s each on 16 vCPUs (AMD EPYC, Intel Xeon).", "r²SCAN response to a field in VASP, with no result, 3 runs: 143 to 23,104 s each on 16 vCPUs (AMD EPYC).", "r²SCAN+rVV10 elastic constants in VASP, 6 runs (97 to 104 atoms): 899 to 1,416 s each on 16 vCPUs (AMD EPYC, Intel Xeon).", "HSE06 levels in VASP, 4 runs (97 to 104 atoms): 166 to 254 s each on 16 vCPUs (AMD EPYC, Intel Xeon).", "r²SCAN optical spectrum in VASP, 4 runs (97 to 104 atoms): 667 to 1,115 s each on 16 vCPUs (AMD EPYC).", "r²SCAN response to a field in VASP (97 atoms): 2,296 s on 16 vCPUs (AMD EPYC).", "r²SCAN+rVV10 force constants in VASP (97 atoms): 769 s on 16 vCPUs (AMD EPYC)."]}